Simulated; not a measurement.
{"formula": "Ca2YAgAu2In3", "space_group": "Amm2", "property": "optical response and colour of a metal", "method": {"name": "r²SCAN", "program": "dft", "known_error": "In our tests on 21 metals, its reflectance near 633 nm missed the measured one by 4 percentage points in the median, but by 19 to 28 in copper, TiN and AuAl₂, and in an earlier test by 38 in VN."}, "notes": ["The spectrum is that of independent particles, without local fields or spin–orbit coupling. The free electrons' damping isn't calculated, but taken as 0.1 eV. The transitions between bands are smeared by 0.1 eV, and their lifetimes, which would smooth peaks and dips, are left out.", "A reflectance is a flat surface's at normal incidence, and the colour is that of its mirror reflection in daylight. They and ε are means over polarisations. The film is free-standing and has that mean ε, and the sunlight is AM1.5G. The sphere is far smaller than the wavelength, and a value for a range is a mean over photon energy. The dip is the lowest clear local minimum from 390 to 750 nm, and its place is only rough.", "r²SCAN puts the filled d bands of Au too high, so any transitions from them begin too low, in a true metal by some tenths of an eV.", "The lowest plasmon is taken as the first energy at which ε₁ rises through zero with an ε₂ under 2, or under 5 if that zero is sharp. The strongest peak of energy loss can lie far higher. Over 8 eV ε₁ often grazes zero, so the plasmon can be many eV wide, and another zero could have counted. Its energy hasn't been tested against measurement."], "structure": {"cell": {"a": 3.876, "b": 13.671, "c": 7.927}, "sites": [["Ca", "4d", 0, 0.2025, 0], ["Y", "2a", 0, 0, 0.3896], ["Ag", "2a", 0, 0, 0.7949], ["Au", "4e", 0.5, 0.1639, 0.3001], ["In", "2b", 0.5, 0, 0.0595], ["In", "4e", 0.5, 0.1329, 0.6657]], "relaxed_in": "r²SCAN", "starting_structure": "a calculated one from the Open Quantum Materials Database"}, "values": {"unscreened_plasma_energy_of_free_electrons_eV": 3.98, "least_unscreened_plasma_energy_over_polarisations_eV": 3.15, "polarisation_of_plasmon_and_onset": "along a", "lowest_plasmon_eV": 11.52, "interband_onset_eV": null, "reflectance_percent": {"450 nm": 50, "550 nm": 59, "633 nm": 66, "650 nm": 67}, "permittivity_at_633_nm": {"ε1": -9.8, "ε2": 19}, "dip_in_reflectance": {"wavelength_nm": 470, "reflectance_percent": 49}, "interband_ε2": {"0.5 eV": 28, "0.75 eV": 24, "1 eV": 51, "1.25 eV": 35, "1.5 eV": 26, "2 eV": 17, "3 eV": 13, "5 eV": 4.4}, "plasmonic_quality_−ε1/ε2_at_633_nm": 0.52, "colour_CIELAB": {"L*": 81, "a*": 3, "b*": 9, "C*": 10}, "sunlight_absorbed_by_an_opaque_piece_percent": 37, "daylight_through_a_10_nm_film_percent": 29, "width_of_hyperbolic_range_eV": 0.0, "absorption_of_a_small_sphere_in_water_um2_per_um3": {"400 to 700 nm": 20, "700 to 1350 nm": 4.0}, "mean_interband_ε2_from_800_to_2500_nm": 33}, "ground_state": {"method": "r²SCAN", "program": "dft", "energy_above_hull_meV_per_atom": 8, "magnetic_order": "none"}, "notes_on_the_results": {"notes": ["The free electrons' plasma energy is 3.98 eV (5.2 along a, 3.2 along b and 3.2 along c). The plasmon is given for light polarised along a, where the crystal conducts best. That polarisation's ε₁ first rises through zero at 2.67 eV, but with an ε₂ of 7.9 that is too damped to count as a plasmon. The lowest zero that is sharp, or has little loss, is the plasmon at 11.52 eV.", "Up to 8 eV, the mean ε₂ of the transitions between bands has a local peak of 53 at 1.1 eV. For light polarised along a, the ε₂ of the transitions between bands is already over 1 at 0.3 eV, the lowest energy that is looked at, so no onset is given. A clear window, in which it stays under 1 just above the plasmon, is looked for only where the plasmon lies under 5 eV.", "At 633 nm, depending on the polarisation, it reflects 67% along a, 64% along b and 66% along c, a contrast of 3 points.", "The absorption of a small sphere of it in water has no strong, clear peak between 0.5 and 5 eV, but rises to 111 μm² per μm³ by 5 eV. The sphere's plasmon needs ε₁ near −3.5 and a small ε₂.", "From 0.58 eV to 1.20 eV, ε₁ is negative for one polarisation and positive for another, and that is the widest of several such stretches. But to count as hyperbolic it has to be larger in size than ε₂ in both, and no such range is 0.05 eV wide. Within that stretch it comes nearest at 0.80 eV, where ε is −16 + 25i along a, 20 + 32i along b and 21 + 32i along c."]}, "run_times": {"this_property": ["r²SCAN single point with independent-particle optics (9 atoms, 288 k-points, 72-point k-mesh for the optics, 140 bands, k·p interpolation between the k-points): 1.9 min on 4 vCPUs (AMD EPYC)."]}}